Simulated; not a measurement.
{"formula": "CuInTeS", "space_group": "Cc", "property": "surface energy and band edges", "of": {"face": "(1 1 -1)", "terminations": ["Cu, with Te at 0.68 Å beneath it as cut", "Te, with In at 1.02 Å beneath it as cut"]}, "method": {"name": "r²SCAN+rVV10 on a slab, with HSE06 for the band edges that are marked so", "program": "dft", "known_error": "In our tests on ten faces, ionisation energies were on average 0.4 eV off in HSE06 and 0.8 in r²SCAN, and up to 1.1 and 1.7 too low (MgO), and seven faces' affinities 0.3 and 0.4 eV off on average, and up to 0.9 and 1.2; the surface energy is untested."}, "notes": ["The cut breaks 5.2 Cu–Te (2.59 to 2.60 Å), 2.6 Cu–S (2.28 Å) and 2.6 In–Te (2.79 Å) bonds per nm², for the two new faces together.", "The slab's two sides differ, so its energy and stress are their means, and any pair of numbers is in the order of the terminations.", "The slab is bare and stoichiometric. A learned potential (PET-OMat) chose its cut and starting positions, from which r²SCAN+rVV10 relaxed it, with its middle held. A reconstruction may have been missed.", "The values leave out spin–orbit coupling.", "The remaining notes are on the crystal's structure and ground state.", "r²SCAN+rVV10 puts Cu's and Ag's filled d levels too high, so such a compound's gap is typically 0.6 to 1.1 eV too narrow, and can close."], "caution": "Some of these results are doubtful; see the notes after them.", "structure": {"cell": {"a": 8.259, "b": 8.261, "c": 7.165, "beta": 125.06}, "sites": [["Cu", "4a", 0, 0.0969, 0], ["In", "4a", 0.0433, 0.3608, 0.5004], ["Te", "4a", 0.379, 0.1437, 0.2488], ["S", "4a", 0.4136, 0.3882, 0.7514]], "relaxed_in": "r²SCAN+rVV10", "starting_structure": "a calculated one from the Open Quantum Materials Database", "slab": {"atoms": 32, "thickness_A": 20.9, "surface_cell": {"a": 5.84, "b": 7.18, "gamma": 65.9}}}, "values": {"mean_surface_energy_J_per_m2": 0.55, "ionisation_energy_eV": [5.06, 5.0], "electron_affinity_eV": [4.58, 4.53], "ionisation_energy_hse06_eV": [5.51, 5.39], "electron_affinity_hse06_eV": [4.43, 4.3], "mean_tensile_surface_stress_averaged_over_directions_N_per_m": 0.5, "outer_atoms_move_out_from_slab_middle_A": [{"Cu": -1.03}, {"Te": 0.09}]}, "ground_state": {"method": "r²SCAN+rVV10", "program": "dft", "energy_above_hull_meV_per_atom": 23, "magnetic_order": "none"}, "notes_on_the_results": {"notes": ["Relaxing moves Cu atoms by up to 1.1 Å, so the values are of a face that has rearranged, and may no longer end as it was cut."]}, "run_times": {"this_property": ["The learned potential PET-OMat, first guess at the structure, which DFT may not use (8 atoms): 8 s on 4 vCPUs (Intel Xeon).", "The learned potential PET-OMat, screening and relaxations of candidate slabs, 3 runs (at most 128 atoms): from 41 s (1 face) to 3.8 min (14 faces) on 16 vCPUs, summing to 5.7 min.", "r²SCAN+rVV10 single point, 16 runs: from 16 s (24 atoms, 9 k-points, cell with vacuum) to 4.9 min (64 atoms, 40 k-points, cell with vacuum) on 16 vCPUs (AMD EPYC), summing to 16 min.", "r²SCAN+rVV10 single point, 5 runs: from 23 s (8 atoms, 140 k-points) to 60 s (24 atoms, 9 k-points, cell with vacuum) on 4 vCPUs (AMD EPYC), summing to 3.2 min.", "r²SCAN+rVV10 relaxation in a fixed cell, 8 runs (16 k-points, cell with vacuum): from 45 s (24 atoms, 6 steps) to 1.8 min (40 atoms, 5 steps) on 16 vCPUs (AMD EPYC), summing to 9.2 min.", "r²SCAN+rVV10 single point with band energies, 4 runs (cell with vacuum): from 82 s (32 atoms, 20 k-points, bands at 29 k-points) to 91 s (40 atoms, 16 k-points, bands at 20 k-points) on 16 vCPUs (AMD EPYC), summing to 5.7 min.", "r²SCAN+rVV10 single point with band energies, 2 runs (8 atoms, bands at 1 k-point): 11 s (75 k-points) and 12 s (100 k-points) on 4 vCPUs (AMD EPYC).", "HSE06 single point with band energies (8 atoms, 75 k-points, bands at 1 k-point): 39 s on 16 vCPUs (AMD EPYC).", "HSE06 single point, 4 runs (24 atoms, 9 k-points, cell with vacuum): 7.4 to 9.8 min each on 16 vCPUs (AMD EPYC), summing to 35 min.", "Together these used 20 vCPU-hours.", "These runs were for 5 cuts of its faces together."]}}